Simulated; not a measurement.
{"formula": "Cr2Fe", "space_group": "P-1", "property": "magnetic ground state among collinear orders", "method": {"name": "r²SCAN", "program": "dft", "known_error": "On metals of V to Ni other than oxides and halides in our tests, it told rightly whether a magnet has a net moment or is an antiferromagnet in 82 of 96, made strong magnets' net moments 14% too large on average, and gave moments to 13 of 22 that have no magnetic order. Its competing phases and elements may have used any of our builds. Put on one zero, their energies agreed within 0.13 meV per atom in nine of ten, but about one magnetic run in fifty ended in another state."}, "notes": ["The moments are spins alone, and a site's is that within a sphere whose radius is about 0.4 of its atom's shortest bond.", "A label such as Cr1 counts that element's sites, in the structure's order.", "r²SCAN puts the magnetic metals Cr, Fe and Co too low in energy beside many of their compounds, so one that has been made can seem unstable, most of all where that element is among its competing phases.", "Plain r²SCAN's moments in the antiferromagnetic metals that we tested were about right where the measured ones are large, but 1 to 2 μB too high where those are about 2 μB or less. Plain r²SCAN also gives moments, small or large, to many metals that have no magnetic order."], "caution": "Some of these results are doubtful; see the notes after them.", "values": {"magnetic_order": "antiferromagnetic", "kind_of_order_is_decided_in_this_method": true, "net_moment_μB_per_formula_unit": 0.0, "site_moments_μB": {"Cr1": [2.5, -2.5], "Cr2": [2.49, -2.49], "Fe": [2.91, -2.91]}, "list_of_orders": [{"order": "the ground state's order (spins opposed in all of the Cr1–Fe pairs at 2.53 Å, all of the Cr2–Cr2 pairs at 2.54 Å and all of the Cr2–Fe pairs at 2.55 Å)", "energy_meV_per_magnetic_atom": -164}, {"order": "parallel spins (0.2 μB on only half of the Cr)", "energy_meV_per_magnetic_atom": 0}, {"order": "spins opposed in all of the Cr2–Cr2 pairs at 2.54 Å and half of the Cr2–Fe pairs at 2.55 Å (0.9 μB on only half of the Cr)", "energy_meV_per_magnetic_atom": 43}]}, "structure": {"cell": {"a": 2.586, "b": 4.856, "c": 6.439, "alpha": 78.41, "beta": 81.2, "gamma": 79.87}, "sites": [["Cr", "2i", 0.0915, 0.0842, 0.1646], ["Cr", "2i", 0.2528, 0.2511, 0.5001], ["Fe", "2i", 0.4099, 0.4187, 0.8327]], "relaxed_in": "r²SCAN", "starting_structure": "a calculated one from the Alexandria database"}, "ground_state": {"method": "r²SCAN", "program": "dft", "energy_above_hull_meV_per_atom": 263}, "notes_on_the_results": {"notes": ["By their coarse meshes of k-points, the list's energies can be several meV off.", "Spins are opposed in all of the Cr1–Fe pairs at 2.53 Å and in all of the Cr2–Cr2 pairs at 2.54 Å.", "This is the lowest state found from 57 collinear starts. The list's distances and energies, per Cr or Fe atom, are from rougher runs with fewer k-points, on one structure close to the final one. With the two compared states relaxed and with the full k-points, this state lies 24 meV per Cr or Fe atom below parallel spins. The list leaves out further states, from +71 up."]}}